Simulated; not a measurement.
{"formula": "SrAl4O7", "space_group": "C2/c", "property": "point defect", "of": {"defect": "Sm on Sr's site"}, "method": {"name": "HSE06 supercell at one k-point, with the atoms held where r²SCAN left them after a search in PBEsol, and corrected for its size, with the 4f electrons of Sm held in the core, as many as Sm³⁺ has", "program": "VASP 6.6.1, with our DFT code for the band gap and the permittivities, and pydefect 0.10.1 for the correction", "known_error": "This sort of defect wasn't checked systematically, but donors' levels deeper than 0.1 eV were 0.3 eV from measured ones on average, and anion vacancies' 0.5 eV; any level at which the 4f shell of Sm gains or loses an electron is missing, and so is any charge that needs one."}, "notes": ["Charges from +1 to −1 were calculated, in a supercell of 96 atoms whose images lie 10.6 Å apart. There, at one mean-value k-point, away from Γ, VASP relaxed eleven defect structures with PBEsol, and then, with r²SCAN, the best at each charge that the defect held. A relaxation stops, often at its first step in the second functional, once it is predicted to gain under 4 meV more in the first or 8 meV in the second, and that gain is counted. One that runs out of steps may have up to 50 meV left. The size correction (after Kumagai and Oba) uses a static permittivity of 5.8 to 9.1 by axis.", "Only the nearest neighbours are listed, so longer bonds may be left out.", "The remaining notes are on the crystal's structure and ground state.", "The gap in r²SCAN is typically 20 to 30% too narrow, by our tests."], "caution": "Some of these results are doubtful; see the notes after them.", "values": {"host_band_gap_eV": 5.55, "stable_charges": [1, 0], "further_charges_may_be_stable": true, "transition_levels": [{"charges": "+1/0", "above_valence_band_eV": null, "below_conduction_band_eV": null}]}, "structure": {"cell": {"a": 13.059, "b": 9.03, "c": 5.549, "beta": 106.18}, "sites": [["Sr", "4e", 0, 0.1894, 0.25], ["Al", "8f", 0.1215, 0.4402, 0.7654], ["Al", "8f", 0.1685, 0.0867, 0.7942], ["O", "4e", 0, 0.475, 0.25], ["O", "8f", 0.119, 0.0377, 0.045], ["O", "8f", 0.1249, 0.259, 0.6704], ["O", "8f", 0.1903, 0.445, 0.0971]], "relaxed_in": "r²SCAN", "starting_structure": "a measured one from the Crystallography Open Database"}, "ground_state": {"method": "r²SCAN", "program": "our DFT code", "energy_above_hull_meV_per_atom": 13, "magnetic_order": "none"}, "notes_on_the_results": {"notes": ["VASP then ran HSE06 on two of the defect's structures and on the perfect cell, with the atoms held. Those are the states that were stable in r²SCAN or might become so, and the hybrid hasn't tested any other charge. The valence-band top is the perfect cell's highest level, moved by r²SCAN's step from its k-point to the true top, and the gap of 5.5 eV is HSE06's by our DFT code.", "As the Fermi level rises through the gap, the defect's charge goes from +1 to 0. (+1/0) isn't settled: at a charge of 0, the study in r²SCAN, with self-interaction taken out, traps its electron, and the hybrid binds it less than that study does, and by under 0.6 eV if at all, on a structure from that study. It isn't known whether the defect can turn negative.", "Counting from the valence-band top, the study from r²SCAN's energies, in the same gap, has (+1/0) at 4.99 eV. That study's energy at a charge of 0 isn't plain r²SCAN's, whose self-interaction tends to spread a carrier. The trapped electron's energy is taken from its orbital, as calculated in the same structure without that carrier.", "At a charge of +1, it has 7 O at 2.41 to 2.60 Å, where Sr had 7 O at 2.53 to 2.81 Å.", "With self-interaction taken out, the study in r²SCAN traps an electron 0.56 eV from the conduction-band bottom, at a charge of 0. Methods can differ by half an eV or more on such a carrier, even on one structure.", "The 4f electrons of Sm are held in the core, so any band edge, level or trapping that they would bring is left out. At a charge of −1 the extra electrons spread widely from each of the search's usual starting structures that settled in PBEsol, whose conduction band lies too low. So four distorted starting structures were relaxed again at a k-point where that band lies 0.82 eV higher. The lowest structure that kept those electrons localised was relaxed in r²SCAN at the usual k-point, and kept them there too.", "These further numbers aren't settled. A state at a charge of 0 isn't counted, since a carrier is bound less than in r²SCAN with its self-interaction taken out. If it is counted, then by HSE06's own states, at +1 and 0, (+1/0) lies 0.15 eV inside the conduction band.", "No starting structure put a second electron into the first one's distortion, so a state with two may lie lower than any here, which would deepen its level or add one.", "HSE06 often makes so wide a gap too narrow, by a few tenths of an eV or, in the widest, by over 2 eV, so levels may lie further from one edge or both than is given, and one just inside the true gap may be missed."]}, "run_times": {"this_property": ["Our DFT code, r²SCAN single point (24 atoms, 32 k-points): 7 s on 4 vCPUs (AMD EPYC 9R45).", "Our DFT code, HSE06 single point (24 atoms, 24 k-points): 47 s on 16 vCPUs (AMD EPYC).", "Our DFT code, r²SCAN single point with band energies (24 atoms, 60 k-points, bands at 4 k-points): 12 s on 4 vCPUs (AMD EPYC).", "Our DFT code, r²SCAN DFPT Γ-point phonons, permittivity and Born charges with their ground state (24 atoms, 32 k-points, further k-points of its own for the field's response): 2.1 min on 4 vCPUs (Intel Xeon 6975P-C).", "pydefect, finite-size charge corrections, 15 runs: 2 to 4 s each on 4 vCPUs, summing to 39 s.", "Its runs, timed or not, include those on the perfect crystal, and the semilocal search for the defect's structures."]}}